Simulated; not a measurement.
{"formula": "NbV2O7", "space_group": "Pa-3", "property": "band gap", "method": {"name": "HSE06, without phonons or spin–orbit coupling", "program": "dft", "known_error": "In our tests on seven magnetic oxides of Ti or V, HSE06's gap was 0.9 to 2.2 eV wider than the measured one."}, "notes": ["Those differ slightly, which adds to the error of any difference between the runs, and can by itself fail a check.", "The least direct gap is taken within one spin.", "HSE06's band edges were sought on its k-mesh, at points where the ground state's bands lie at or near their edges, and where its own levels pointed to a narrower gap. So a place that symmetry doesn't fix is usually taken from those bands, and is only rough.", "Coordinates of k are in the reciprocal axes of the conventional cell.", "The remaining notes are on the crystal's structure and ground state.", "r²SCAN+U can choose the wrong magnetic order, or give one to a crystal that really has none.", "A U can give moments to a compound with one d electron that really has none, as it does the metal SrVO₃, and VO₂, whose ions really pair."], "caution": "Some of these results are doubtful; see the notes after them.", "structure": {"cell": {"a": 8.749}, "sites": [["Nb", "4a", 0, 0, 0], ["V", "8c", 0.384, 0.384, 0.384], ["O", "4b", 0.5, 0.5, 0.5], ["O", "24d", 0.063, 0.6968, 0.4079]], "relaxed_in": "r²SCAN+U (U = 1 eV on V)", "starting_structure": "a calculated one from the Alexandria database"}, "values": {"band_gap_eV": 0.18, "gap_type": "indirect", "valence_top_at": "near k = (0.33, 0.33, 0)", "conduction_bottom_at": "near k = (0.33, 0, 0)", "least_direct_gap_eV": 0.38, "least_direct_gap_at": "near k = (0.24, 0, 0)", "sizes_of_the_largest_moments_within_atomic_spheres_μB": {"V": 0.37}}, "ground_state": {"method": "r²SCAN+U", "program": "dft", "energy_above_hull_meV_per_atom": 52, "band_gap_eV": 0.0, "magnetic_order": "ferromagnetic"}, "notes_on_the_results": {"notes": ["Both edges belong to the majority spin.", "HSE06's state is the lower of two that were found with the d or f orbitals filled differently, by 4 meV per atom.", "HSE06 can hold up moments and open a false gap in a compound of a 4d or 5d metal that is really a metal, as many ruthenates and molybdates are.", "The remaining notes are on the crystal's structure and ground state.", "The V ions lie on a symmetry axis and, by a rough count from the net moment, may have their d level partly filled, and no run started from a Jahn–Teller distortion that alternates from ion to ion. So r²SCAN+U could have missed a gap that needs such a distortion, or an order of the orbitals or charges.", "The ground state's Fermi level lies about 0.8 eV above a gap of about 2.1 eV, with 4 electrons between them for every 40 atoms.", "The crystal comes out as a metal with its U, which suits insulators: a U favours moments, and an order of charges or orbitals that would open a gap can be missed."]}, "run_times": {"this_property": ["HSE06 single point with band energies, 4 runs (40 atoms, 3×3×3 k-mesh, spin-polarised): from 12 min (bands at 6 k-points) to 42 min (bands at 26 k-points) on 32 vCPUs (AMD EPYC), summing to 1.8 h.", "PBEsol+U single point, 2 runs (40 atoms, 4 k-points, spin-polarised): 25 to 50 s each on 4 vCPUs (AMD EPYC).", "PBEsol+U search for the lowest filling of the orbitals (40 atoms, 4 k-points, spin-polarised, light settings): 21 min on 4 vCPUs (AMD EPYC).", "PBEsol+U single point, 2 runs (40 atoms, 4 k-points, spin-polarised): 31 to 36 s each on 4 vCPUs (AMD EPYC).", "Together these used 60 vCPU-hours."]}}